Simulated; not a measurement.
{"formula": "RbZnF3", "space_group": "P6_3/mmc", "property": "band gap", "method": {"name": "HSE06, without phonons or spin–orbit coupling, but for the values that name the coupling", "program": "dft"}, "structure": {"cell": {"a": 5.889, "c": 14.405}, "sites": [["Rb", "2b", 0, 0, 0.25], ["Rb", "4f", "1/3", "2/3", 0.0957], ["Zn", "2a", 0, 0, 0], ["Zn", "4f", "1/3", "2/3", 0.6536], ["F", "6h", 0.5167, 0.0334, 0.25], ["F", "12k", 0.1656, 0.3312, 0.5799]], "relaxed_in": "r²SCAN", "starting_structure": "a measured one from the Crystallography Open Database"}, "values": {"band_gap_eV": 6.74, "gap_type": "direct", "valence_top_at": "Γ", "conduction_bottom_at": "Γ", "least_direct_gap_eV": 6.74, "band_gap_with_spin_orbit_eV": 6.73}, "ground_state": {"method": "r²SCAN", "program": "dft", "energy_above_hull_meV_per_atom": 0, "band_gap_eV": 5.04, "magnetic_order": "none"}, "notes_on_the_results": {"notes": ["The gap with spin–orbit coupling is HSE06's, less the 0.01 eV that the coupling takes from the gap in r²SCAN on this structure."], "on_the_method": {"known_error": "In our tests on 19 halides to which it gave over 6 eV, HSE06 was 2 eV narrower than the measured gap on average."}}, "run_times": {"this_property": ["HSE06 single point with band energies (30 atoms, 32 k-points, bands at 2 k-points): 54 s on 16 vCPUs (AMD EPYC).", "r²SCAN+SOC single point with band energies (30 atoms, 32 k-points, with a search for the band edges over many further k-points): 19 s on 16 vCPUs (AMD EPYC).", "Together these used 19 vCPU-minutes.", "Of these, the runs added for a study of the band edges with spin–orbit coupling (methods run: r²SCAN+SOC) used 5.1 vCPU-minutes.", "A calculation may also rest on runs that weren't added for it."]}}